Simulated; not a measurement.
{"formula": "La3PtAu2", "space_group": "Immm", "property": "Mössbauer parameters", "of": {"nucleus": "197Au"}, "method": {"name": "r²SCAN", "program": "dft", "known_error": "Those of linear gold(I) were 11 to 38% too small, and those of square-planar gold(III) up to 1.9 mm/s off, most of all where the measured one is near zero."}, "notes": ["Spin–orbit coupling is left out, which can move the gradients at and beside Pt and Au. In our tests it moved some heavy elements' by next to nothing, and Bi's in Bi₂Se₃ by over half.", "The line was fitted to shifts from −1.47 to +2.45 mm/s, so one outside that range may be further off."], "values": {"sites": {"Au": {"isomer_shift_mm_per_s": null, "quadrupole_splitting_mm_per_s": -1.05, "Vzz_1e21_V_per_m2": -9.12, "asymmetry": 0.72, "Vzz_axis": "along c"}}}, "structure": {"cell": {"a": 4.253, "b": 6.125, "c": 13.405}, "sites": [["La", "2a", 0, 0, 0], ["La", "4i", 0, 0, 0.3464], ["Pt", "2d", 0.5, 0, 0.5], ["Au", "4j", 0.5, 0, 0.1716]], "relaxed_in": "r²SCAN", "starting_structure": "a calculated one from the Alexandria database"}, "ground_state": {"method": "r²SCAN", "program": "dft", "energy_above_hull_meV_per_atom": 67, "magnetic_order": "none"}, "notes_on_the_results": {"notes": ["The parameters are for atoms at rest. Velocities are for the γ ray of 77.3 keV. The splitting has the sign of eQVzz, for the ground level's tabulated quadrupole moment Q of +547 mb (Stone, IAEA, INDC(NDS)-0833, 2021).", "At Au the isomer shift comes out as +9.04 mm/s.", "By Löwdin's projections in the DFT code, Au's d orbitals hold 9.60 electrons, and dxy + dx²−y² − (dxz + dyz)/2 − dz² is +0.01, with z along the axis of Vzz. These counts move charge from anions to cations, so they compare only between sites with like neighbours, and to about 0.03 electron. A positive imbalance makes Vzz more positive, but uneven p orbitals, which aren't counted, often outweigh it.", "The isomer shift is against a source in Pt, from the density at the nucleus by a straight line that is fitted to the measured shifts of 12 sites. It misses those by nearly a fifth of their range, so the shift isn't given as a value."]}, "run_times": {"this_property": ["r²SCAN single point with electric field gradients (6 atoms, 2,560 k-points): 4.5 min on 4 vCPUs (Intel Xeon).", "r²SCAN single point with electric field gradients on a coarser k-mesh as a check (6 atoms, 1,125 k-points): 65 s on 4 vCPUs (Intel Xeon).", "r²SCAN single point (6 atoms, 480 k-points): 43 s on 4 vCPUs (Intel Xeon).", "Together these used 25 vCPU-minutes."]}}